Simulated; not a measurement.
{"subject": "Diffusion of one Ga adatom on Si(100)-(2×1), with one Cl on each dimer atom", "series": ["Adatoms on Si(100)-(2×1), with one Cl on each dimer atom, in which the adatom changes"], "substrate": "The cell has Cl₈H₁₆Si₅₆ and one adatom, in 10.87 × 10.87 Å at 90°, and is 26.4 Å high. The slab was cut from the bulk crystal, with 7 atomic layers and an H-capped back. The lowest 2 layers and their H are held. Its lattice constants are r²SCAN+rVV10's. The clean slab was relaxed in each semilocal method, also from one random shake, which found nothing lower by over 0.02 eV.", "method": {"r²SCAN+rVV10": "Plane-wave PAW in the DFT code, with a cutoff of 510 eV (the middle of a smooth one), 2 × 2 k-points shifted off Γ, Gaussian smearing of 0.01 eV extrapolated to zero, and a dipole correction. Spin is collinear, with a free moment. Each site and saddle is converged to 0.03 eV/Å on DFT's own forces, and each saddle's DFT curvature along its path is negative or nearly zero, unless a doubt says otherwise. Forces had an SCF tolerance of 1e-6 eV an atom, which is looser than the default. Each energy had the default, and the program's search for lower electronic states.", "rev-vdW-DF2": "Converged in the same way in the same cell, with a cutoff of 510 eV. Its points began at r²SCAN+rVV10's, and it had no search of its own for other sites or paths.", "PBEsol": "Converged in the same way in the same cell, with a cutoff of 510 eV. Its points began at r²SCAN+rVV10's, and it had no search of its own for other sites or paths.", "HSE06+D3(BJ)": "Single points on r²SCAN+rVV10's structures, at 510 eV, with the search for lower electronic states. D3 has its published weights, under which its coefficients can jump along a path, so the barriers are HSE06's without it. Only each route's highest saddle was repeated.", "search": "The learned potential PET-MAD-S v1.6.0, corrected to this case's 23 r²SCAN+rVV10 points, proposed the structures. From 14 unlike places it found 3 sites and traced 5 paths between sites. Exchange with the surface's atoms isn't covered. Every energy here is DFT's, but which sites a saddle joins, and the stability of each point in other directions, rest on that corrected potential. Two uncorrected potentials also relaxed starts on and between the surface's caps. DFT tried 4 proposals of theirs, which gave no site under the lowest until then. One more round let routes stop at minima beneath the surface that lie above the lowest site, and gave no clearly lower route on the corrected potential.", "left_out": "The energies have no zero-point or thermal part, and no spin–orbit coupling. The cell is neutral, and the surface has no defects but those named."}, "known_errors": ["Against 87 measured barriers on flat faces, mostly of metals, r²SCAN+rVV10's median error is 26% (0.08 eV), more often too high than too low, which misses our mark of 20%. Between cases that share an adatom or a substrate and differ by over 0.1 eV, it has the right order in 169 of 186 pairs, with a mean error of 47% of the mean difference. The measurements have errors too, and those of different laboratories sometimes differ severalfold. Only 9 of them aren't on metals (Ge(001), Si(001), TiO2(110), graphene), and there the median error is 31% (0.09 eV), or 26% in PBEsol.", "Against 26 measured adsorption energies of metal atoms, nearly all on metals, r²SCAN+rVV10's median error is 26% (0.53 eV; always guessing the measured median gives 15%), and it binds too strongly in 21. That misses our mark of 10%.", "A harder search from other starts, begun on another potential, was made for 19 random cases of this sort (4 slower ones, on the less symmetric faces above all, had not ended, and may do worse). It changed 1 of 18 barriers by over 0.03 eV (+0.12 eV), and 3 more had a value in only one of the searches. Rearranged structures are only met by chance, and it met one over 0.1 eV below the usual search's lowest in 4 of those cases. In one its lowest site was 0.1 eV (3%) lower.", "Thicker or wider slabs of this sort weren't tried with an adatom."], "meanings": "An adsorption energy is from the clean slab and the free atom, and is negative where the atom binds. A barrier for hopping is the highest saddle on the lowest route that was found from the adatom's lowest site to a copy of it, less that site's energy. A structure counts as rearranged, and not as a site, if an atom of the slab has left its place, or if the adatom lies over 2 Å below where it would touch the slab from above (by covalent radii). The capping Cl isn't counted in that height, so a site may lie between the caps or under them. At a site no such Cl has come off the slab.", "doubts": ["Some of these results are doubtful; see the notes after them."], "energies_eV": {"barrier for hopping, in the easiest direction": {"r²SCAN+rVV10": 0.397, "rev-vdW-DF2": 0.335, "PBEsol": 0.551, "HSE06": 0.25}, "adsorption energy": {"r²SCAN+rVV10": -1.669, "rev-vdW-DF2": -1.722, "PBEsol": -2.164, "HSE06+D3(BJ)": -1.831}}, "agreement_between_methods": ["The barrier for hopping spans 0.301 eV among these 4 methods, or 79% of their mean size.", "The adsorption energy spans 0.495 eV among these 4 methods, or 27% of their mean size.", "They agree on the sign of each energy that more than one of them gives."], "rates_per_second": {"about": "At 25, 100, 250 and 400 °C, for crossing one copy of that saddle from the site that its barrier counts from, by transition-state theory with no tunnelling or recrossing. Every method takes r²SCAN+rVV10's prefactors, which treat the adatom alone, on a held slab, as a quantum harmonic oscillator. The prefactors haven't been checked against measurements, and an error of 0.1 eV in a barrier changes a rate 49-fold at 25 °C and 5.6-fold at 400 °C.", "hopping, in the easiest direction": {"prefactor": "9.1e11, 9.1e11, 9.1e11, 9.1e11 (from vibrations of 1.9, 2.2 and 2.3 THz at the site, and 2.9 and 3.5 THz across the saddle)", "r²SCAN+rVV10": "1.8e5, 4.0e6, 1.4e8, 9.7e8", "rev-vdW-DF2": "2.0e6, 2.7e7, 5.4e8, 2.8e9", "PBEsol": "4.4e2, 3.3e4, 4.5e6, 6.9e7", "HSE06": "5.4e7, 3.8e8, 3.6e9, 1.2e10", "fastest_over_slowest": "1.2e5, 1.2e4, 7.9e2, 1.8e2"}}, "routes_in_r²SCAN+rVV10": {"barrier for hopping, in the easiest direction": "Routes of this height span the whole plane. On the corrected potential one of them has 4 moves, of 1.8, 3.9, 3.9 and 1.8 Å, and advances by (5.4, -5.4) Å."}, "sites_and_saddles_in_r²SCAN+rVV10": {"lowest site": {"nearest_neighbours_A": "2 Cl at 2.90, 2 Cl at 2.91, 1 Si at 3.02, 1 Si at 3.03, 1 Si at 3.49, 2 Si at 3.50, 1 Si at 3.51, 1 Si at 3.56", "height_over_the_clean_slab's_outermost_atom_A": -0.88, "most_displaced_atom_of_the_slab": "Si, by 0.10 Å", "adatom's_Bader_charge_e": 0.7, "adatom's_Hirshfeld_moment_muB": 0.0, "atoms_around_the_adatom_A": "Ga 0.00 0.00 0.00; Cl 2.77 0.00 0.86; Cl 0.00 -2.77 0.86; Cl -0.01 2.78 0.86; Cl -2.78 0.00 0.86; Si 1.41 -1.41 -2.27; Si -1.42 1.42 -2.27; Si 3.26 -0.52 -1.14; Si 0.51 -3.27 -1.14; Si -0.52 3.27 -1.14; Si -3.28 0.52 -1.14; Si -0.01 0.00 -3.56"}, "saddle of the hop": {"energy_over_the_lowest_site_eV": 0.397, "nearest_neighbours_A": "2 Cl at 2.58", "height_over_the_clean_slab's_outermost_atom_A": 1.55, "most_displaced_atom_of_the_slab": "Si, by 0.19 Å", "adatom's_Bader_charge_e": 0.75, "adatom's_Hirshfeld_moment_muB": 0.0, "adatom's_rough_share_of_the_motion_along_the_path": 0.95, "atoms_around_the_adatom_A": "Ga 0.00 0.00 0.00; Cl 1.30 1.50 -1.65; Cl -1.50 -1.30 -1.65; Si 0.70 2.03 -3.67; Si -2.03 -0.70 -3.67; Cl 3.92 -1.22 -1.58; Cl 1.22 -3.93 -1.58"}}, "clean_surface": {"band_edges_on_a_Γ_centred_2x2_mesh_from_the_vacuum_eV": {"r²SCAN+rVV10": [-6.15, -4.9], "HSE06+D3(BJ)": [-6.49, -4.8]}, "the_same_at_the_k_points_of_the_adatom's_runs,_which_can_miss_the_edges": {"r²SCAN+rVV10": [-6.22, -4.71], "HSE06+D3(BJ)": [-6.55, -4.6]}}, "free_atom": {"moment_muB": {"r²SCAN+rVV10": 1.0, "rev-vdW-DF2": 1.0, "PBEsol": 1.0, "HSE06+D3(BJ)": 1.0}}, "notes_on_the_results": {"doubts": ["On the corrected potential, an endless route that avoids the lowest site has its top above that site by only 0.35 eV in r²SCAN+rVV10. So diffusion over long distances may need less than the barrier here, which includes leaving that site.", "In r²SCAN+rVV10 the lowest site and saddle of the hop have partly filled or nearly touching levels, so the energy and moment there may depend on the cell and the k-mesh, and no polaron was sought.", "For the lowest site, the program warned in HSE06+D3(BJ) that D3's coefficients switch near this geometry, which affects the adsorption energy.", "In HSE06+D3(BJ) the lowest site and saddle of the hop have partly filled or nearly touching levels, so the energy and moment there may depend on the cell and the k-mesh, and no polaron was sought."]}, "run_times": ["r²SCAN+rVV10 relaxation of a clean slab (80 atoms): 61 s on 16 vCPUs (AMD EPYC).", "search for sites and paths on the learned potential PET-MAD-S v1.6.0 (81 atoms): 192 s on 8 vCPUs (AMD EPYC).", "r²SCAN+rVV10 single points that steer the search in the DFT code, 13 runs (81 atoms): 8 to 23 s each on one H100.", "search for sites and paths on the learned potential PET-MAD-S v1.6.0, corrected to the DFT points so far, 4 runs (81 atoms): 147 to 345 s each on 8 vCPUs (AMD EPYC, Intel Xeon).", "r²SCAN+rVV10 points that settle a minimum, and its search for lower states, in the DFT code, 5 runs (81 atoms): 24 to 32 s each on one H100.", "r²SCAN+rVV10 points that settle a saddle, and its search for lower states, in the DFT code, 2 runs (81 atoms): 30 to 33 s each on one H100.", "search for sites between the caps, on the learned potential PET-MAD-S v1.6.0 (81 atoms): 78 s on 16 vCPUs (AMD EPYC).", "search for sites between the caps, on the learned potential PET-OMat-S v1.0.0 (81 atoms): 44 s on 16 vCPUs (AMD EPYC).", "r²SCAN+rVV10 single point of a clean slab, with the search for lower states, in the DFT code (80 atoms): 48 s on 16 vCPUs (AMD EPYC).", "r²SCAN+rVV10 states of a free atom in the DFT code (1 atoms): 92 s on 8 vCPUs (AMD EPYC).", "r²SCAN+rVV10 single point of a clean slab, for its band edges, in the DFT code (80 atoms): 9 s on one H200.", "r²SCAN+rVV10 single points for the adatom's vibrations in the DFT code, 2 runs (81 atoms): 19 to 20 s each on one H100.", "rev-vdW-DF2 relaxation of a clean slab, 2 runs (80 atoms): 29 to 65 s each on 16 vCPUs (AMD EPYC).", "rev-vdW-DF2 single point of a clean slab, with the search for lower states, in the DFT code (80 atoms): 61 s on 16 vCPUs (AMD EPYC).", "rev-vdW-DF2 states of a free atom in the DFT code (1 atoms): 200 s on 8 vCPUs (AMD EPYC).", "rev-vdW-DF2 points that settle a minimum, and its search for lower states, in the DFT code (81 atoms): 24 s on one H100.", "rev-vdW-DF2 points that settle a saddle, and its search for lower states, in the DFT code, 2 runs (81 atoms): 25 to 29 s each on one H100.", "PBEsol relaxation of a clean slab, 2 runs (80 atoms): 17 to 48 s each on 16 vCPUs (AMD EPYC).", "PBEsol single point of a clean slab, with the search for lower states, in the DFT code (80 atoms): 51 s on 16 vCPUs (AMD EPYC).", "PBEsol states of a free atom in the DFT code (1 atoms): 43 s on 8 vCPUs (AMD EPYC).", "PBEsol points that settle a minimum, and its search for lower states, in the DFT code (81 atoms): 23 s on one H100.", "PBEsol points that settle a saddle, and its search for lower states, in the DFT code, 2 runs (81 atoms): 29 to 45 s each on one H100.", "HSE06+D3(BJ) single point of a clean slab, with the search for lower states, in the DFT code (80 atoms): 27 s on one H200.", "HSE06+D3(BJ) states of a free atom in the DFT code (1 atoms): 113 s on 8 vCPUs (AMD EPYC).", "HSE06+D3(BJ) single point of a clean slab, for its band edges, in the DFT code (80 atoms): 8 s on one H200.", "HSE06+D3(BJ) single points, with the search for lower states, in the DFT code (81 atoms): 49 s on one H100."]}